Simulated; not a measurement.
{"formula": "SrAl2(PO4)2F2", "space_group": "P2_12_12_1", "property": "electronic permittivity and Born charges", "method": {"name": "HSE06 perturbation theory, with the ions held, on the structure from r²SCAN", "program": "dft", "known_error": "In our tests of HSE06 on 19 crystals without moments, the electronic permittivity was typically 2% from the measured one, and at worst 35% too low."}, "notes": ["The indices and the reflectance, at normal incidence, hold well below the gap and above the vibrations, and the polarisability is by Clausius and Mossotti's relation. A single permittivity is a mean over directions, and the single index and the reflectance follow from the mean electronic permittivity. The principal indices are listed lowest first, and the birefringence is their spread.", "Tensors have x along a and y in the plane of a and b, and a Born tensor is that of the atom at its site's listed position, with a row for each direction of the field. An element's sites are numbered in the structure's order.", "The structure's stability wasn't tested in HSE06.", "The remaining notes are on the crystal's structure and ground state.", "The gap in r²SCAN is typically 20 to 30% too narrow, by our tests."], "values": {"electronic_permittivity": 2.51, "refractive_index": 1.58, "principal_refractive_indices": [1.565, 1.592, 1.592], "birefringence": 0.027, "reflectance_below_the_gap": 0.051, "electronic_polarisability_Å3_per_formula_unit": 13.7, "electronic_permittivity_tensor": [[2.45, 0, 0], [0, 2.53, 0], [0, 0, 2.54]], "born_charges_e": [{"site": "Sr", "mean": 2.51, "tensor": [[2.08, -0.03, 0.07], [-0.06, 2.72, 0.05], [0.15, -0.05, 2.71]]}, {"site": "Al1", "mean": 3.19, "tensor": [[3.25, 0.13, 0.05], [-0.1, 3.13, 0.02], [0.32, 0.15, 3.19]]}, {"site": "Al2", "mean": 3.18, "tensor": [[3.27, 0.03, -0.03], [0.33, 3.15, -0.04], [-0.06, -0.02, 3.13]]}, {"site": "P1", "mean": 3.5, "tensor": [[3.45, -0.03, -0.08], [-0.09, 3.56, -0.05], [0.02, -0.24, 3.5]]}, {"site": "P2", "mean": 3.49, "tensor": [[3.44, -0.05, -0.12], [0.02, 3.51, 0.01], [-0.08, -0.04, 3.53]]}, {"site": "O1", "mean": -1.73, "tensor": [[-2.07, -0.3, 0.68], [-0.37, -1.47, 0.04], [0.65, 0.02, -1.64]]}, {"site": "O2", "mean": -1.7, "tensor": [[-1.91, 0.11, 0.72], [0.11, -1.49, -0.14], [0.69, -0.17, -1.71]]}, {"site": "O3", "mean": -1.73, "tensor": [[-1.29, -0.31, -0.42], [-0.36, -1.87, -0.45], [-0.46, -0.5, -2.01]]}, {"site": "O4", "mean": -1.68, "tensor": [[-1.28, -0.34, -0.12], [-0.35, -1.91, -0.47], [-0.1, -0.43, -1.85]]}, {"site": "O5", "mean": -1.7, "tensor": [[-1.42, -0.41, -0.3], [-0.45, -1.82, -0.46], [-0.32, -0.45, -1.85]]}, {"site": "O6", "mean": -1.71, "tensor": [[-1.19, -0.25, -0.35], [-0.23, -1.96, -0.45], [-0.38, -0.47, -1.97]]}, {"site": "O7", "mean": -1.76, "tensor": [[-1.96, 0.72, 0.19], [0.72, -1.74, -0.09], [0.22, -0.1, -1.59]]}, {"site": "O8", "mean": -1.65, "tensor": [[-2.03, 0.72, -0.21], [0.65, -1.65, 0.06], [-0.23, 0.06, -1.27]]}, {"site": "F1", "mean": -1.11, "tensor": [[-1.17, -0.04, -0.35], [-0.04, -0.96, 0], [-0.37, -0.01, -1.21]]}, {"site": "F2", "mean": -1.11, "tensor": [[-1.16, -0.34, -0.05], [-0.36, -1.21, 0], [-0.04, -0.03, -0.95]]}]}, "structure": {"cell": {"a": 4.668, "b": 12.029, "c": 12.206}, "sites": [["Sr", "4a", 0.2473, 0.0042, 0.2633], ["Al", "4a", 0.0054, 0.1439, 0.5021], ["Al", "4a", 0.2475, 0.2499, 0.1067], ["P", "4a", 0.0278, 0.5345, 0.4993], ["P", "4a", 0.2459, 0.2599, 0.7165], ["O", "4a", 0.0118, 0.8058, 0.7188], ["O", "4a", 0.0324, 0.7936, 0.2933], ["O", "4a", 0.092, 0.1055, 0.0948], ["O", "4a", 0.0983, 0.6045, 0.6026], ["O", "4a", 0.1305, 0.6424, 0.1494], ["O", "4a", 0.1506, 0.1618, 0.644], ["O", "4a", 0.2003, 0.9518, 0.9593], ["O", "4a", 0.214, 0.5262, 0.9528], ["F", "4a", 0.0165, 0.2919, 0.9937], ["F", "4a", 0.2145, 0.2632, 0.4614]], "relaxed_in": "r²SCAN", "starting_structure": "a measured one from the Crystallography Open Database"}, "ground_state": {"method": "r²SCAN", "program": "dft", "energy_above_hull_meV_per_atom": 0, "magnetic_order": "none"}, "run_times": {"this_property": ["HSE06 single point (60 atoms, 4 k-points): 28 s on 16 vCPUs (AMD EPYC).", "HSE06 DFPT permittivity and Born charges with their ground state (60 atoms, 4 k-points, further k-points of its own for the field's response): 2.6 min on 16 vCPUs (AMD EPYC).", "Together these used 49 vCPU-minutes."]}}